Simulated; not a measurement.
{"formula": "CdTe", "space_group": "P6_422", "property": "point defect", "of": {"defect": "Cr on Cd's site"}, "method": {"name": "r²SCAN+rVV10 supercell at one k-point, searched from several starting structures in PBEsol, corrected for its size, and set against HSE06's band edges", "program": "VASP 6.6.1, with our DFT code for the band edges and the permittivity, and pydefect 0.10.1 for the correction", "known_error": "Twenty-nine levels of Ti to Cu, nearly all in tetrahedral semiconductors, were 0.2 eV from measured ones on average, but both in gaps of over 3.5 eV were 0.8 too high; formation energies were 0.5 eV off for Schottky and Frenkel pairs, nearly all in halides, and a like calculation of neutral oxygen vacancies was 0.8 eV off."}, "notes": ["Charges from +4 to −2 were calculated, in a supercell of 54 atoms whose images lie 13.0 Å apart. There, at one mean-value k-point, away from Γ, VASP relaxed 46 defect structures with PBEsol, and then, with r²SCAN+rVV10, the best at each charge that the defect held. A relaxation stops, often at its first step in the second functional, once it is predicted to gain under 4 meV more in the first or 8 meV in the second, and that gain is counted. One that runs out of steps may have up to 50 meV left. The size correction (after Kumagai and Oba) uses a static permittivity of 17.2 to 17.9 by axis.", "Only the nearest neighbours are listed, so longer bonds may be left out.", "The remaining notes are on the crystal's structure and ground state.", "A real form can lie above another if it is made at high pressure or temperature. DFT can also misrank two forms, as r²SCAN puts rutile above anatase, and hcp Co above bcc.", "Without spin–orbit coupling, a narrow gap in r²SCAN+rVV10 of a compound of Sb, Te, Hg or Tl can be too wide as well as too narrow."], "caution": "Some of these results are doubtful; see the notes after them.", "values": {"stable_charges": null, "transition_levels": null, "formation_energy_with_fermi_level_at_valence_band_top_eV": null, "formation_energy_with_fermi_level_in_mid_gap_eV": null}, "structure": {"cell": {"a": 4.526, "c": 10.426}, "sites": [["Cd", "3c", 0.5, 0, 0], ["Te", "3d", 0.5, 0, 0.5]], "relaxed_in": "r²SCAN+rVV10", "starting_structure": "a calculated one from the Materials Project"}, "ground_state": {"method": "r²SCAN+rVV10", "program": "our DFT code", "energy_above_hull_meV_per_atom": 72, "magnetic_order": "none"}, "notes_on_the_results": {"notes": ["The band edges are HSE06's, by our DFT code, 0.9 eV apart. Aligned by the mean electrostatic potential, HSE06's valence-band top lies 0.20 eV below r²SCAN+rVV10's, and its conduction-band bottom 0.10 eV above r²SCAN+rVV10's, whose gap is 0.62 eV with the supercell's settings. These values leave out spin–orbit coupling, which narrows the ground state's gap by 0.09 eV. Unless it is said below, a deep level stays put while those edges move, so its depth changes by that edge's shift.", "The defect's levels aren't settled, since at a charge of +4 and +3 the whole cell rearranged. Started from the same rearrangement, the perfect supercell gains nothing that matters in PBEsol, so the rearrangement is the defect's own, and reaches too far for this cell.", "The study goes on without counting those runs of the defect, so none of the numbers below is settled. As the Fermi level rises through the gap, the defect's charge goes from +1 to 0. (+1/0) lies 0.16 eV above the valence-band top and 0.76 eV below the conduction-band bottom.", "At a charge of +1, with three unpaired electrons and 86% of the atoms' spin on one Cr, it has 5 Te at 2.72 to 2.94 Å, where Cd had 4 Te at 2.85 Å, and lies 0.7 Å off the site, and one Cd atom has moved 1.1 Å off its site. At a charge of 0, with four unpaired electrons and 93% of the atoms' spin on one Cr, it has 4 Te at 2.77 Å, where Cd had 4 Te at 2.85 Å.", "Formation energy, not settled: 0.85 eV with the Fermi level in mid-gap (0.69 eV at the valence-band top and 0.85 eV at the conduction-band bottom), under the conditions of growth that favour the defect most, with chemical potentials, counted from the elements at 0 K, of 0.00 eV for Cr and −0.09 eV for Cd, in equilibrium with elemental Cr and solid CdCr₂Te₄ (structure by analogy).", "At a charge of +1 the defect can capture an electron from the conduction-band bottom, which frees 0.76 eV. Its luminescence isn't settled, since its levels aren't, so these numbers are only for information. The atoms then move, by 18.6 amu^½ Å in mass-weighted distance, and give 0.36 eV to phonons, so the emission peaks at 0.40 eV. Of that relaxation, 0.07 eV is the correction for the cell's size, mostly for the ions' polarisation beyond it. The motion and its forces are only those within the cell. By the forces that set off that motion, the phonons' mean energy is 10 meV, and so the Huang–Rhys factor is 34. That makes the band 0.14 eV wide at half its height in the cold, and 0.32 eV at 300 K. The two states' parabolas cross 0.11 eV up, which is the classical barrier to capture without light. Any error in HSE06's gap passes into these energies.", "At a charge of +4, +3 and +2 at least one starting structure didn't settle, or rearranged the whole cell, and is left out. Where Cr has a partly filled d or f shell, its levels are less sure, since r²SCAN misplaces such a shell.", "These further numbers aren't settled. States at a charge of +4 and +3 aren't counted, since the whole cell rearranged. If they are counted, then by r²SCAN+rVV10's own states, at +4, +3, +2, +1, 0, −1 and −2, the uncounted state at a charge of +4 misses being stable by 1.46 eV, and the uncounted state at a charge of +3 misses being stable by 0.55 eV.", "The remaining notes are on the crystal's structure and ground state.", "The crystal's relaxation began in space group P3_121 with 6 atoms in the primitive cell, and ended within 0.03 Å of the higher symmetry of space group P6_422.", "The crystal lies 72 meV per atom above another structure of this formula, a measured one (COD 9008840) in space group F-43m."]}, "run_times": {"this_property": ["Our DFT code, r²SCAN single point, 2 runs (6 atoms): 9 s (75 k-points) and 12 s (243 k-points) on 4 vCPUs (AMD EPYC).", "Our DFT code, r²SCAN single point with band energies, 2 runs (6 atoms, 144 k-points): 11 s (bands at 6 k-points) and 19 s (bands at 70 k-points) on 4 vCPUs (AMD EPYC).", "Our DFT code, HSE06 single point with band energies (6 atoms, 72 k-points, bands at 1 k-point): 45 s on 16 vCPUs (AMD EPYC).", "Our DFT code, r²SCAN single point with band energies (6 atoms, 144 k-points, bands at 4 k-points): 11 s on 4 vCPUs (AMD EPYC).", "Our DFT code, r²SCAN DFPT Γ-point phonons, permittivity and Born charges with their ground state (6 atoms, 144 k-points, further k-points of its own for the field's response): 56 s on 16 vCPUs (AMD EPYC).", "pydefect, finite-size charge corrections, 47 runs: 2 to 3 s each on 4 vCPUs (AMD EPYC), summing to 2.1 min.", "Its runs, timed or not, include those on the perfect crystal, and any on an element, but not those behind its hull of competing phases."]}}